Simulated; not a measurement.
{"formula": "La2MoO6", "space_group": "P2_1/c", "property": "electronic permittivity and Born charges", "method": {"name": "HSE06 perturbation theory, with the ions held, on the structure from r²SCAN", "program": "dft", "known_error": "In our tests of HSE06 on 19 crystals without moments, the electronic permittivity was typically 2% from the measured one, and at worst 35% too low."}, "notes": ["The indices and the reflectance, at normal incidence, hold well below the gap and above the vibrations, and the polarisability is by Clausius and Mossotti's relation. A single permittivity is a mean over directions, and the single index and the reflectance follow from the mean electronic permittivity. The principal indices are listed lowest first, and the birefringence is their spread.", "Tensors have x along a and y in the plane of a and b, and a Born tensor is that of the atom at its site's listed position, with a row for each direction of the field. An element's sites are numbered in the structure's order.", "The structure's stability wasn't tested in HSE06.", "The remaining notes are on the crystal's structure and ground state.", "The gap in r²SCAN is typically 20 to 30% too narrow, by our tests."], "caution": "The crystal's structure or ground state is in some doubt; see the notes after the results.", "structure": {"cell": {"a": 5.565, "b": 6.258, "c": 9.153, "beta": 122.11}, "sites": [["La", "4e", 0.2842, 0.0862, 0.7507], ["Mo", "2a", 0, 0, 0], ["O", "4e", 0.094, 0.059, 0.2286], ["O", "4e", 0.2082, 0.7357, 0.0747], ["O", "4e", 0.3372, 0.1481, 0.0482]], "relaxed_in": "r²SCAN", "starting_structure": "a calculated one from the Materials Project"}, "values": {"electronic_permittivity": 4.26, "refractive_index": 2.06, "principal_refractive_indices": [2.019, 2.081, 2.093], "birefringence": 0.074, "reflectance_below_the_gap": 0.121, "electronic_polarisability_Å3_per_formula_unit": 16.8, "electronic_permittivity_tensor": [[4.27, 0, 0.11], [0, 4.38, 0], [0.11, 0, 4.13]], "born_charges_e": [{"site": "La", "mean": 4.21, "tensor": [[4.25, -0.13, 0.36], [-0.24, 4.49, -0.38], [-0.08, -0.9, 3.9]]}, {"site": "Mo", "mean": 7.01, "tensor": [[7.19, -0.3, -0.46], [-1.01, 7.06, 0.34], [0.7, -0.42, 6.79]]}, {"site": "O1", "mean": -2.54, "tensor": [[-2.42, -0.37, 0.96], [-0.39, -2.21, -0.72], [0.86, -0.7, -3.01]]}, {"site": "O2", "mean": -2.63, "tensor": [[-1.98, 0.59, -0.68], [0.55, -3.86, 1.02], [-0.66, 1.07, -2.06]]}, {"site": "O3", "mean": -2.54, "tensor": [[-3.45, -0.27, -0.41], [-0.29, -1.95, -0.34], [-0.46, -0.16, -2.22]]}]}, "ground_state": {"method": "r²SCAN", "program": "dft", "energy_above_hull_meV_per_atom": 92, "magnetic_order": "none"}, "notes_on_the_results": {"notes": ["The remaining notes are on the crystal's structure and ground state.", "The crystal lies 92 meV per atom above another structure of this formula, one from the Materials Project in space group I4_1/acd."]}, "run_times": {"this_property": ["HSE06 single point (18 atoms, 24 k-points): 27 s on 16 vCPUs (Intel Xeon).", "HSE06 DFPT permittivity and Born charges with their ground state (18 atoms, 24 k-points, further k-points of its own for the field's response): 2.7 min on 16 vCPUs (Intel Xeon).", "Together these used 51 vCPU-minutes."]}}